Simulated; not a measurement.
{"material": "amorphous Al₀.₇Ta₀.₃O₁.₅₄N₀.₁₇ on Si", "family": "amorphous insulators on silicon, germanium and other cubic channels", "design": {"channel": "Si", "host": "Al", "guest": "Ta", "share": 0.3, "nitrogen": 0.1}, "what": "one cell of amorphous Al₀.₇Ta₀.₃O₁.₅₄N₀.₁₇", "formula": "Al30Ta13N7O67", "method": "Quenched from the melt with the learned potential PET-MAD, which also gave the vibrations, and relaxed with its cell in r²SCAN (our DFT code). The gap with vibrations is from one snapshot, so its difference from the gap at rest is noisy. A gap is at Γ. It passes over one filled level for every 20 anions, and up to as many empty ones that are spread over fewer than ten atoms. The number of empty levels that are passed over is 2 in r²SCAN, 2 in HSE06, and in dielectric-dependent PBE0 1 at rest and 0 in the snapshot. So those four gaps may not all end on the same level. With no empty level passed over in each, and the same filled ones, the gaps would be 3.97, 4.94, 6.10 and 6.13 eV. Our DFT code is version 0.2.0, and VASP is version 6.6.1, in our patched build r10. PET-MAD gives forces in two ways, as the gradient of its energy and by a quicker direct prediction, which needn't agree with it. This cell was quenched with the gradient, and the glasses in the method's own check against measurements with the direct forces. The optical permittivity is from r²SCAN in VASP.", "check_against_measurements": {"summary": "This method failed its check, against internal photoemission from one group on 12 channels and photoemission from seven groups on silicon. Between channels, a change in the insulator's conduction edge over the channel's valence edge was 0.68 eV off (root mean square), where 0.5 was allowed and predicting no change gives 0.70. A change of insulator was 0.69 eV off for electrons, against 0.64, and 0.87 for holes, against 0.92. Without silica, both were about twice as far off as predicting no change. Against internal photoemission, the conduction edges of insulators other than silica lay 0.5 eV too low on silicon, on average, and 0.5 eV too high on germanium. Barriers for holes were 0.7 eV too high on average, and Al₂O₃'s and HfO₂'s on silicon 0.9 to 2.3 eV too high. Nine of the alloy channels weren't compared, SiGe among them. The channel's gap, which the barrier for electrons subtracts, is unchecked, as are the density, the permittivity and the bonds.", "properties": {}}, "caveats": ["By our own rule, a cell is partly crystallised if its cations' strongest Bragg peak is over half a perfect crystal's. Glassy ones have 0.15 to 0.4 of it, and some lie between.", "The hybrid's gaps of these glasses can miss those of real films by about 2 eV either way. Silica's is 9.9 eV against a measured 8.9 (Afanas'ev and Stesmans, 2000)."], "quench_ps": 14.1, "partly_crystallised": false, "density_g_cm3": 4.981, "optical_permittivity_zz": 3.372, "gap_ev": {"r2scan": 4.152, "hse06": 5.144, "dielectric_dependent_pbe0": 6.229, "dielectric_dependent_pbe0_with_vibrations": 6.134}, "cations": {"Al": {"anions_around": 4.3, "median_bond_angstrom": 1.806}, "Ta": {"anions_around": 5.846, "median_bond_angstrom": 1.993}}, "largest_force_left_ev_angstrom": 0.074, "structure_from_learned_potential": {"lattice_angstrom": [[11.328, 0.0, 0.0], [0.0, 11.328, 0.0], [0.0, 0.0, 11.328]], "sites_fractional": [["O", 0.5969, 0.5405, 0.4625], ["O", 0.1293, 0.077, 0.8276], ["O", 0.2331, 0.5416, 0.4745], ["O", 0.7197, 0.4187, 0.3287], ["Al", 0.2379, 0.3857, 0.4961], ["O", 0.2036, 0.7393, 0.0244], ["O", 0.3065, 0.1602, 0.9751], ["Al", 0.5699, 0.4145, 0.3854], ["Ta", 0.7665, 0.4198, 0.8127], ["Al", 0.1483, 0.8139, 0.6314], ["O", 0.9902, 0.0863, 0.5834], ["Al", 0.7099, 0.6979, 0.883], ["Al", 0.2203, 0.8482, 0.9058], ["O", 0.9639, 0.7119, 0.919], ["Al", 0.4061, 0.205, 0.8622], ["O", 0.1134, 0.7612, 0.4774], ["Al", 0.1356, 0.3744, 0.0742], ["Ta", 0.2858, 0.9761, 0.3117], ["Al", 0.5034, 0.8517, 0.9406], ["Al", 0.6311, 0.6044, 0.5983], ["O", 0.9792, 0.4486, 0.5678], ["O", 0.014, 0.2444, 0.7291], ["O", 0.7823, 0.5628, 0.9191], ["O", 0.9833, 0.7605, 0.6436], ["Al", 0.8608, 0.1233, 0.1244], ["Al", 0.0007, 0.5451, 0.2342], ["O", 0.4402, 0.2323, 0.1968], ["N", 0.8676, 0.0889, 0.2862], ["O", 0.7557, 0.7789, 0.0174], ["O", 0.4939, 0.294, 0.4391], ["O", 0.3778, 0.1416, 0.7233], ["Al", 0.4552, 0.2366, 0.5951], ["O", 0.4826, 0.4541, 0.2609], ["Ta", 0.8008, 0.2532, 0.3141], ["Ta", 0.6915, 0.1694, 0.6205], ["N", 0.1614, 0.0821, 0.3641], ["Ta", 0.3441, 0.4687, 0.7478], ["Al", 0.0, 0.0839, 0.739], ["N", 0.3279, 0.6055, 0.8559], ["O", 0.1567, 0.2143, 0.1462], ["O", 0.2856, 0.7397, 0.6407], ["O", 0.1102, 0.2902, 0.9441], ["O", 0.7305, 0.9021, 0.2112], ["O", 0.1196, 0.8317, 0.7909], ["O", 0.8346, 0.2757, 0.1543], ["Al", 0.127, 0.8369, 0.1257], ["Ta", 0.951, 0.2961, 0.5676], ["O", 0.7859, 0.79, 0.7803], ["O", 0.1349, 0.2587, 0.5224], ["O", 0.4085, 0.3573, 0.8474], ["N", 0.718, 0.0979, 0.7698], ["O", 0.4535, 0.5694, 0.6647], ["Ta", 0.9291, 0.7147, 0.4854], ["Al", 0.4834, 0.9546, 0.4877], ["O", 0.9149, 0.9639, 0.7969], ["O", 0.1806, 0.4385, 0.7407], ["Ta", 0.1329, 0.1163, 0.9861], ["O", 0.5431, 0.8599, 0.0984], ["O", 0.6523, 0.1698, 0.3112], ["O", 0.7001, 0.3068, 0.9103], ["O", 0.5184, 0.1485, 0.9613], ["Al", 0.6711, 0.1514, 0.9189], ["Al", 0.7354, 0.5767, 0.3727], ["O", 0.5742, 0.7444, 0.6236], ["Al", 0.8974, 0.7423, 0.0633], ["O", 0.2874, 0.4228, 0.0943], ["O", 0.5528, 0.722, 0.8651], ["O", 0.5404, 0.1024, 0.5569], ["N", 0.8807, 0.8492, 0.4171], ["O", 0.3618, 0.0123, 0.1667], ["O", 0.1718, 0.9503, 0.0224], ["O", 0.9782, 0.0985, 0.0321], ["O", 0.4169, 0.0674, 0.388], ["O", 0.9413, 0.4417, 0.8489], ["Al", 0.6019, 0.822, 0.2474], ["Al", 0.9563, 0.5579, 0.9546], ["Al", 0.132, 0.0895, 0.5247], ["Ta", 0.2806, 0.5871, 0.0098], ["N", 0.2548, 0.3382, 0.3404], ["O", 0.136, 0.6195, 0.2644], ["Al", 0.5026, 0.1802, 0.3345], ["Ta", 0.2346, 0.6792, 0.3823], ["O", 0.9244, 0.5938, 0.1075], ["Al", 0.0698, 0.3611, 0.8126], ["O", 0.1124, 0.514, 0.9922], ["Al", 0.6924, 0.9194, 0.0577], ["O", 0.4454, 0.9106, 0.6353], ["O", 0.388, 0.6728, 0.3214], ["O", 0.9666, 0.2903, 0.3817], ["Al", 0.3597, 0.3664, 0.221], ["Ta", 0.7764, 0.9724, 0.3712], ["O", 0.7401, 0.0722, 0.0409], ["Al", 0.487, 0.6051, 0.2284], ["O", 0.6306, 0.6662, 0.2647], ["N", 0.3676, 0.8823, 0.8479], ["O", 0.6348, 0.9346, 0.906], ["O", 0.747, 0.0324, 0.5228], ["O", 0.3476, 0.3542, 0.6024], ["O", 0.2046, 0.9775, 0.6165], ["O", 0.7918, 0.2529, 0.4963], ["Al", 0.3373, 0.9891, 0.7133], ["O", 0.5811, 0.2878, 0.6682], ["O", 0.2053, 0.837, 0.2559], ["O", 0.9001, 0.5955, 0.3457], ["Al", 0.7544, 0.9437, 0.7968], ["O", 0.4224, 0.6213, 0.0897], ["Al", 0.4144, 0.1293, 0.083], ["Al", 0.9549, 0.8062, 0.792], ["O", 0.0508, 0.4003, 0.2029], ["O", 0.6791, 0.5255, 0.7219], ["O", 0.5941, 0.9013, 0.3838], ["Ta", 0.4354, 0.7415, 0.7142], ["O", 0.7753, 0.6445, 0.5198], ["O", 0.346, 0.8707, 0.4264], ["O", 0.979, 0.8396, 0.14], ["O", 0.8144, 0.3151, 0.6909], ["Ta", 0.1195, 0.2478, 0.3082]]}, "structure_after_r2scan": {"lattice_angstrom": [[11.32, -0.077, 0.003], [-0.077, 11.284, 0.326], [0.003, 0.326, 11.316]], "sites_fractional": [["O", 0.5975, 0.535, 0.4639], ["O", 0.1265, 0.0842, 0.8316], ["O", 0.2487, 0.5432, 0.4726], ["O", 0.72, 0.4192, 0.3297], ["Al", 0.2436, 0.3859, 0.4913], ["O", 0.2042, 0.7367, 0.0257], ["O", 0.306, 0.1628, 0.9772], ["Al", 0.5694, 0.4148, 0.384], ["Ta", 0.768, 0.4237, 0.8103], ["Al", 0.1473, 0.8089, 0.6327], ["O", 0.989, 0.0925, 0.5896], ["Al", 0.7089, 0.6968, 0.8853], ["Al", 0.2155, 0.8522, 0.9076], ["O", 0.9619, 0.7132, 0.921], ["Al", 0.4054, 0.2009, 0.8596], ["O", 0.1164, 0.7526, 0.4806], ["Al", 0.1351, 0.3735, 0.0721], ["Ta", 0.2799, 0.978, 0.3174], ["Al", 0.502, 0.8507, 0.9427], ["Al", 0.6217, 0.604, 0.5965], ["O", 0.9889, 0.4586, 0.551], ["O", 0.0101, 0.2513, 0.7296], ["O", 0.7822, 0.5609, 0.9202], ["O", 0.9833, 0.7551, 0.6465], ["Al", 0.8582, 0.1237, 0.1277], ["Al", 0.0044, 0.5473, 0.2378], ["O", 0.4421, 0.2335, 0.1951], ["N", 0.8648, 0.0904, 0.2911], ["O", 0.7542, 0.7763, 0.0193], ["O", 0.4904, 0.2906, 0.4359], ["O", 0.3795, 0.1381, 0.7234], ["Al", 0.4551, 0.2334, 0.5939], ["O", 0.4823, 0.4583, 0.2589], ["Ta", 0.8015, 0.2556, 0.3112], ["Ta", 0.6898, 0.1623, 0.6142], ["N", 0.1581, 0.0834, 0.3687], ["Ta", 0.3438, 0.4677, 0.7405], ["Al", 0.9965, 0.0897, 0.7443], ["N", 0.3334, 0.6001, 0.85], ["O", 0.1554, 0.2165, 0.1489], ["O", 0.2837, 0.7364, 0.6488], ["O", 0.1085, 0.2927, 0.9435], ["O", 0.7275, 0.9012, 0.216], ["O", 0.1183, 0.8343, 0.7903], ["O", 0.8351, 0.2774, 0.1506], ["Al", 0.1269, 0.8274, 0.1284], ["Ta", 0.9516, 0.306, 0.5661], ["O", 0.7839, 0.7925, 0.7794], ["O", 0.1361, 0.2612, 0.5208], ["O", 0.411, 0.3537, 0.8402], ["N", 0.7276, 0.1019, 0.7683], ["O", 0.4541, 0.5711, 0.6561], ["Ta", 0.9322, 0.7074, 0.4884], ["Al", 0.4821, 0.9472, 0.49], ["O", 0.916, 0.9635, 0.8037], ["O", 0.1798, 0.4419, 0.733], ["Ta", 0.1322, 0.1172, 0.9897], ["O", 0.5413, 0.8582, 0.101], ["O", 0.6517, 0.1724, 0.314], ["O", 0.7038, 0.3017, 0.9065], ["O", 0.5183, 0.1445, 0.9598], ["Al", 0.6717, 0.1469, 0.9152], ["Al", 0.7376, 0.5762, 0.3743], ["O", 0.5721, 0.7468, 0.6186], ["Al", 0.8962, 0.7374, 0.0639], ["O", 0.2889, 0.4214, 0.0888], ["O", 0.5528, 0.725, 0.8666], ["O", 0.5383, 0.0971, 0.557], ["N", 0.8839, 0.8462, 0.4193], ["O", 0.3575, 0.0152, 0.1721], ["O", 0.169, 0.9479, 0.0235], ["O", 0.9786, 0.0981, 0.0407], ["O", 0.4143, 0.0623, 0.3907], ["O", 0.9427, 0.4488, 0.8463], ["Al", 0.5952, 0.8217, 0.2541], ["Al", 0.9542, 0.557, 0.9557], ["Al", 0.1297, 0.0923, 0.5288], ["Ta", 0.2815, 0.5866, 0.0048], ["N", 0.258, 0.3401, 0.3379], ["O", 0.1389, 0.6243, 0.2674], ["Al", 0.5022, 0.1785, 0.336], ["Ta", 0.2426, 0.6868, 0.3814], ["O", 0.9238, 0.5869, 0.1087], ["Al", 0.0673, 0.3667, 0.8103], ["O", 0.1121, 0.5155, 0.9883], ["Al", 0.6927, 0.9156, 0.0601], ["O", 0.4418, 0.9078, 0.6386], ["O", 0.3943, 0.6869, 0.308], ["O", 0.9656, 0.2932, 0.3808], ["Al", 0.3635, 0.3669, 0.2173], ["Ta", 0.7748, 0.9662, 0.3752], ["O", 0.7412, 0.0703, 0.0415], ["Al", 0.4887, 0.6101, 0.2209], ["O", 0.6325, 0.6665, 0.2648], ["N", 0.3656, 0.8814, 0.8523], ["O", 0.6351, 0.9375, 0.9065], ["O", 0.7429, 0.0216, 0.5257], ["O", 0.3503, 0.3517, 0.6009], ["O", 0.2063, 0.9781, 0.6164], ["O", 0.7953, 0.2492, 0.4976], ["Al", 0.3367, 0.9858, 0.7147], ["O", 0.5852, 0.2819, 0.659], ["O", 0.2016, 0.841, 0.2593], ["O", 0.9012, 0.5969, 0.3459], ["Al", 0.7561, 0.9445, 0.7975], ["O", 0.4234, 0.6244, 0.0817], ["Al", 0.416, 0.1319, 0.0845], ["Al", 0.9537, 0.8075, 0.7905], ["O", 0.0556, 0.4042, 0.2025], ["O", 0.6708, 0.5296, 0.7269], ["O", 0.5901, 0.8976, 0.3873], ["Ta", 0.4356, 0.7383, 0.7172], ["O", 0.775, 0.6398, 0.5203], ["O", 0.339, 0.8612, 0.4308], ["O", 0.9787, 0.8286, 0.1429], ["O", 0.8187, 0.3389, 0.6817], ["Ta", 0.1194, 0.2529, 0.3095]]}, "run_times": ["r²SCAN and HSE06 on the channel's crystal in our DFT code (8 atoms): 26 s on 16 vCPUs (Intel Xeon).", "melt and quench of the insulator on the channel with PET-MAD, 10 runs (231 atoms): 441 to 1,601 s each on 16 vCPUs (AMD EPYC, Intel Xeon).", "r²SCAN relaxation of the stack in our DFT code, 10 runs (231 atoms): 153 to 360 s each on 16 vCPUs (AMD EPYC, Intel Xeon).", "melt, quench and vibrations of the glass with PET-MAD, on its energy's gradient, 6 runs (117 atoms): 4,032 to 4,172 s each on 4 vCPUs (AMD EPYC).", "r²SCAN relaxation of the glass in our DFT code, 6 runs (117 atoms): 102 to 242 s each on 16 vCPUs (AMD EPYC, Intel Xeon).", "levels of the glass in our DFT code, once with HSE06 and twice with dielectric-dependent PBE0, 6 runs (117 atoms): 168 to 383 s each on 16 vCPUs (AMD EPYC, Intel Xeon)."]}